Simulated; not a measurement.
{"film": "amorphous In–Ga–Zn oxide (In:Ga:Zn = 1:1:2)", "defect": "an oxygen vacancy", "method": "Plane-wave PAW DFT in VASP 6.6.1, with the potentials In_d, Ga_d_GW, Zn, O and H, at 450 eV, in a periodic amorphous cell of about 72 metal atoms, made self-consistent at the one k-point (¼, ¼, ¼). Each run begins with a rough one in PBEsol, which in a charged cell gives a BRMIX warning, as it starts from neutral atoms. Every run is a single point at a structure that r²SCAN relaxed in our DFT code, in a cell that a learned potential had quenched. A defect's structure is a minimum from a search about one site. It needn't be the lowest there, nor its charge the stable one. The cell has one defect for about 100 O, and a uniform background cancels any charge. Its O are matched to the perfect film's by the least movement, which also names any vacant site, and a distance from the defect is from the nearest of that site and its H. r²SCAN and LAK are meta-GGAs, and HSE06 is a screened hybrid. A shift is a core electron's binding energy, as XPS sees it, less its element's mean in the perfect cell. An initial-state shift has no hole, and is that of the depth of r²SCAN's 1s level, for the metals too. A shift with the hole comes from the cost in total energy of taking an electron from one atom's O 1s, In 3d, Ga 2p or Zn 2p shell and out of the cell, while the valence electrons relax, without spin, and the atoms and the other core electrons are held. That cost less the 1s level's depth is set against its mean over eight O, or two atoms of that metal, drawn at random from the perfect cell, and the difference is added to the initial-state shift. A defect's cell is aligned with the perfect one on the levels of the half of the atoms that lie furthest from the defect. The atoms described are any hydroxyl's O, the nearest metal to any H on metal and, where electrons are trapped, the nearby metal or pair of metals whose spheres gain most s electrons in r²SCAN. Beside an H, those must also match the metals that hold the electrons in our DFT code. If that leaves no O or no metal, the most changed one is added, which is that within 4 Å whose 1s level the defect moves most, up or down. In, Ga and Zn count as bonded to O within 2.65, 2.35 and 2.5 Å, and to H within 2.45, 2.2 and 2.25, and H to O within 1.3.", "film's_making": "The film is modelled by 8 cubic, periodic and stoichiometric cells of 162 atoms, with no surface and no hydrogen of their own. A learned potential cooled each from a melt, at 30 K/ps from 1,900 to 700 K, at no pressure. Most compositions were cooled more slowly, but those like this one then tend to crystallise. r²SCAN relaxed the cells to zero pressure, though a cube keeps a shear stress of about 1 GPa, and aged them: it put a vacancy (neutral, and +2) or a proton at each O, or a hydride beside each metal atom, relaxed, undid that and relaxed again, and kept any form that was over 0.04 eV lower with no O–O or metal–metal bond. A wider search can still find lower ones. A sputtered or ALD film isn't made so, and its structure may differ.", "known_errors": "An initial-state shift can have the wrong sign beside a defect: in our first 450 or so defects, r²SCAN's hole added 0.4 to 1.0 eV at a hydroxyl, and took 0.3 to 1.0 eV from a metal with trapped electrons, 0.2 ± 0.1 from a hydride's metal and 0.1 ± 0.2 from an O beside a vacancy. Beside a charged defect that was alone, with no free carriers, the shifts would be roughly 0.2 eV higher for each positive charge and lower for each negative one, which can be 100% of them, and that isn't added. The few drawn atoms leave the zero of the shifts with a hole unsure by about 0.04 eV, or 8% of a shift of 0.5 eV. In five defects' cells, a cutoff of 600 eV or four k-points moved r²SCAN's shifts by at most 0.01 eV, or 2% of their mean size. Between gases, such shifts were within about 5% of those of PySCF with all electrons, though each metal had only two or three gases. No larger cell was tried, and no second code has repeated a film.", "lab_check": "Against hydroxyls' measured O 1s shifts in eight crystalline hydroxides and oxyhydroxides, r²SCAN's were 14% (0.16 eV) off on average, mostly too small, which passes our bar of 25%. LAK's and HSE06's were 12% off. In amorphous InGaZnO₄, ZnGa₂O₄ and ZnAl₂O₄, seven separations of O 1s from a metal's line, less the same in that metal's own oxide, were 92% (0.23 eV) off in r²SCAN, which misses that bar, though the sources themselves scatter by 0.1 to 0.3 eV. The shifts of metal–metal bonds in GaSe and InSe had the right sign and were 33% too small, but are too few for a test. No shift at a vacancy or a hydride was checked.", "series": "XPS shifts: oxygen vacancies in amorphous In–Ga–Zn oxide (In:Ga:Zn = 1:1:2)", "cell": {"name": "cell 4, site 107", "atoms_with_no_defect": "In18 Ga18 Zn36 O90", "side_Å": 12.73, "film's_density_g/cm³": 5.67}, "charge": "0", "metals_about_the_vacant_site_in_the_perfect_film": "InZn2", "atoms_within_4_Å_of_the_defect_or_described_below,_by_their_numbers_in_this_cell,_xyz_in_Å": "the vacant site: 0.00 0.00 0.00; In 11: -1.16 -0.02 -1.33; Zn 43: 0.82 -1.63 -0.21; Zn 62: -1.31 -1.15 1.33; O 142: 2.26 0.19 -1.48; Zn 55: 2.25 1.72 -0.28; O 86: 1.89 -1.66 1.50; O 98: -2.21 1.77 -1.00; O 110: -0.13 1.35 -2.76; O 92: -2.69 -1.72 0.04; O 111: -0.08 -3.22 -0.99; O 90: 2.52 1.48 1.74; O 153: -2.59 0.04 2.22; In 12: -0.65 3.07 -1.40; O 116: -0.09 0.82 3.33; Zn 52: 1.34 0.12 -3.19; O 105: -0.61 -2.55 2.45; O 73: 2.54 -2.57 -0.96; O 114: -1.97 -1.11 -2.99; O 126: 1.38 3.43 -0.84; Ga 26: -1.80 1.49 3.04; Ga 31: 3.56 -1.08 -1.45", "atoms": [{"line": "O 1s of atom 111", "is": "the most changed O within 4 Å", "neighbours_(and_how_many_O_each_metal_has)": "Zn at 1.98 Å (3 O), In at 2.08 Å (6 O), In at 2.16 Å (6 O)", "from_the_defect_Å": 3.37, "in_the_perfect_film": "Zn at 2.03 Å (4 O), Zn at 2.11 Å (4 O), In at 2.11 Å (6 O), In at 2.32 Å (6 O)", "moved_from_there_Å": 0.15, "initial-state_shift_in_r²SCAN_eV": -0.63, "of_which_the_change_from_the_perfect_film_eV": -0.47, "shift_with_the_hole_eV": {"r²SCAN": -1.1, "LAK": -1.13, "HSE06": -1.13}}, {"line": "In 3d of atom 11", "is": "a metal with a share of the trapped electrons", "neighbours": "O at 2.10, 2.15 and 2.23 Å; nearest metal Zn at 2.78 Å", "from_the_defect_Å": 1.76, "in_the_perfect_film": "O at 2.08, 2.08, 2.11, 2.19 and 2.31 Å; nearest metal Zn at 3.08 Å", "moved_from_there_Å": 0.37, "s_electrons_gained_in_r²SCAN": 0.14, "initial-state_shift_in_r²SCAN_eV": 0.19, "of_which_the_change_from_the_perfect_film_eV": 0.31, "shift_with_the_hole_eV": {"r²SCAN": -0.44, "LAK": -0.46, "HSE06": -0.48}}], "other_atoms_within_4_Å": {"columns": "the atom (and its neighbours), its distance from the defect in Å, its initial-state shift in r²SCAN, and the change in that from the perfect film, in eV", "rows": ["Zn 43 (3 O, was 4 O) 1.84 0.65 0.65", "Zn 62 (3 O, was 4 O) 2.19 0.51 0.59", "O 142 (GaZn2) 2.70 0.22 0.29", "Zn 55 (4 O) 2.85 0.05 0.18", "O 86 (GaZn2, was GaZn3) 2.92 -0.18 -0.01", "O 98 (In2Zn) 3.00 -0.56 -0.13", "O 110 (In3Zn) 3.08 -0.27 -0.12", "O 92 (InZn2, was In2Zn2) 3.20 -0.21 -0.24", "O 90 (GaZn3) 3.40 0.09 0.08", "O 153 (InGaZn) 3.41 -0.23 -0.03", "In 12 (5 O) 3.43 -0.03 -0.11", "O 116 (Ga2Zn) 3.43 0.08 -0.18", "Zn 52 (4 O) 3.47 0.01 0.05", "O 105 (InGaZn) 3.59 0.23 -0.13", "O 73 (InGaZn2) 3.74 -0.23 -0.30", "O 114 (In3Zn) 3.75 -0.01 -0.13", "O 126 (InZn3) 3.79 0.37 -0.13", "Ga 26 (4 O) 3.84 -0.33 -0.09", "Ga 31 (4 O) 3.99 0.07 0.02"]}, "initial-state_shifts_in_r²SCAN_of_the_cell's_89_O": {"mean_change_from_the_perfect_film_of_the_13_within_4_Å_eV": -0.11, "greatest_eV": {"here": 0.78, "at_the_same_sites_in_the_perfect_film": 0.8}, "number_over_+0.8_eV": {"here": 0, "at_the_same_sites_in_the_perfect_film": 0}}, "mean_seconds_for_one_hole_on_16_vCPUs,_with_the_last_two_starting_from_r²SCAN's_orbitals": {"the start in PBEsol": 205, "r²SCAN": 328, "LAK": 448, "HSE06": 2180}, "run_times": ["r²SCAN ground state, with core levels and field gradients, in VASP, 2 runs (161 to 162 atoms): 636 to 830 s each on 16 vCPUs (AMD EPYC, Intel Xeon).", "single points with a core hole in r²SCAN, then LAK, then HSE06, in VASP, 2 runs (161 atoms): 2,691 to 3,634 s each on 16 vCPUs (AMD EPYC, Intel Xeon).", "LAK ground state, with core levels and field gradients, in VASP (161 atoms): 879 s on 16 vCPUs (Intel Xeon).", "HSE06 ground state, with core levels and field gradients, in VASP (161 atoms): 3,146 s on 16 vCPUs (AMD EPYC)."]}